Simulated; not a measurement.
{"formula": "Ba2CoNpO6", "space_group": "Fm-3m", "property": "relaxed structure and formation energy", "method": {"name": "r²SCAN+U (U = 2.3 eV on Co and 1 eV on Np)", "program": "dft", "known_error": "On 18 oxides and halides of Np and Pu in our tests, each left out of the fit of its elements' energies, it missed measured formation enthalpies by 0.04 eV per atom on average, but, partly against estimated enthalpies, it put some halides 0.05 to 0.27 too low."}, "notes": ["A learned potential took the relaxation's first steps, and DFT finished it. No distortion of lower symmetry was looked for, except any that an order of spins or orbitals brings, so the crystal may be unstable against one.", "The values with spin–orbit coupling rest on a further run, with no atom moved and the spins started along c. All the others leave it out.", "The hull is built from a list of measured and predicted phases of these elements, in the same method. Most of those were relaxed by a learned potential and then loosely by DFT, which in a few left the potential's cell as it was.", "The energies of the metals with a U, and of O₂, F₂ and Cl₂, each have a shift that is fitted to measured formation enthalpies.", "The formation energy is relative to bcc Ba, Co's fitted energy, Np's fitted energy and O₂'s fitted energy.", "Our list of phases has no other structure of this formula, so none was compared.", "The moments on neptunium are the spins alone, without the orbital moment, which opposes the spin and is usually as large or larger. The real moments on neptunium, and their order, may be quite different, or they may vanish.", "Neptunium has no stable isotope, so this crystal is radioactive.", "The formation energy isn't corrected for spin–orbit coupling.", "In our tests on oxides, the gap in r²SCAN with a U missed measured ones by 0.5 eV on average, and was about as often too wide as too narrow.", "With spin–orbit coupling a gap in r²SCAN+U is usually too narrow, so it needn't be nearer the real one than the gap without.", "r²SCAN+U can choose the wrong magnetic order, or give one to a crystal that really has none."], "caution": "Some of these results are doubtful; see the notes after them.", "structure": {"cell": {"a": 8.348}, "sites": [["Ba", "8c", 0.25, 0.25, 0.25], ["Co", "4a", 0, 0, 0], ["Np", "4b", 0.5, 0.5, 0.5], ["O", "24e", 0.2521, 0, 0]], "relaxed_in": "r²SCAN+U (U = 2.3 eV on Co and 1 eV on Np)", "before_relaxation": {"source": "a calculated one from the Alexandria database", "space_group": "Fm-3m", "cell": {"a": 8.408}, "sites": [["Ba", "8c", 0.25, 0.25, 0.25], ["Co", "4a", 0, 0, 0], ["Np", "4b", 0.5, 0.5, 0.5], ["O", "24e", 0.2526, 0, 0]]}}, "values": {"formation_energy_eV_per_atom": -2.868, "energy_above_hull_meV_per_atom": 0, "band_gap_eV": 2.21, "gap_is_direct": false, "least_direct_gap_eV": 2.28, "density_g_per_cm3": 7.61, "volume_Å3_per_atom": 14.54, "magnetic_order": "ferromagnetic", "kind_of_order_is_decided_in_this_method": true, "net_moment_μB_per_formula_unit": 4.0, "band_gap_with_spin_orbit_eV": 2.01, "dimensions_of_bonding": 3, "is_polar": false, "nearest_neighbours_Å": {"Np–O": 2.07, "Co–O": 2.1, "Ba–O": 2.95}, "neighbours": {"Ba": "12 O at 2.95 Å [BaO₁₂ cuboctahedron]", "Co": "6 O at 2.10 Å [CoO₆ octahedron]", "Np": "6 O at 2.07 Å [NpO₆ octahedron]", "O": "1 Np at 2.07 Å, 1 Co at 2.10 Å and 4 Ba at 2.95 Å"}, "shortest_distances_of_other_pairs_Å": {"Ba–Co": 3.61, "Ba–Np": 3.61}, "lowest_mixture_of_other_formulas": [{"formula": "Ba2NpO5", "space_group": "C2/c", "share_of_atoms": 0.8, "formation_energy_eV_per_atom": -3.226, "structure_is_from": "Alexandria"}, {"formula": "CoO", "space_group": "P6_3mc", "share_of_atoms": 0.2, "formation_energy_eV_per_atom": -1.233, "structure_is_from": "the Materials Project"}], "energy_above_that_mixture_meV_per_atom": -41}, "notes_on_the_results": {"notes": ["Through its 12 O, Ba shares faces with 6 Ba, 4 Co and 4 Np, and corners with 12 Ba. Through its 6 O, Co shares faces with 8 Ba, and corners with 6 Np. Through its 6 O, Np shares faces with 8 Ba, and corners with 6 Co.", "The CoO in the mixture lies 4 meV per atom below its usual form, which is in space group Fm-3m (COD 1533087).", "The relaxed crystal is itself among the listed phases, one from our own calculations.", "Occupations of the d and f shells' natural orbitals, out of 1 for each spin, with U = 2.3 eV on Co and 1 eV on Np: Co, majority 1.00, 0.99 × 2, 0.98 × 2 and minority 0.99 × 2, 0.13 × 2, 0.04; Np, majority 1.00, 0.40 × 3, 0.14 × 3 and minority 0.24 × 2, 0.23, 0.14, 0.13 × 2, 0.00. These 5f orbitals are found without spin–orbit coupling, which would mix them, so the real states are combinations of them.", "The electrons with a U may settle in several states, and this is the lowest that a search found in this cell. The orbitals with a U have less symmetry than the starting structure, and the atoms were free to follow.", "The band gap runs from the top of the valence bands at X in the minority spin to the bottom of the conduction bands at L in the other. The least direct gap within one spin lies at L."]}, "run_times": {"relaxation_and_ground_state": ["The learned potential PET-OMat, first guess at the structure, which DFT may not use (10 atoms): 20 s on 4 vCPUs (AMD EPYC).", "r²SCAN+U single point, 23 runs: from 10 s (10 atoms, 4×4×4 k-mesh, light settings) to 64 s (10 atoms, 4×4×4 k-mesh, spin-polarised) on 4 vCPUs (Intel Xeon), summing to 12 min.", "r²SCAN+U single point (40 atoms, 16 k-points, spin-polarised, light settings): 42 s on 16 vCPUs (Intel Xeon).", "r²SCAN+U search for the lowest filling of the orbitals, 3 runs (10 atoms, 16 k-points, spin-polarised, light settings): 7 s to 2.5 min each on 4 vCPUs (Intel Xeon), summing to 4.2 min.", "r²SCAN+U relaxation, 4 runs (10 atoms, 4×4×4 k-mesh): from 71 s (9 steps) to 3.7 min (spin-polarised, 8 steps) on 4 vCPUs (Intel Xeon), summing to 7.5 min.", "r²SCAN+U relaxation, 6 runs (spin-polarised): from 30 s (10 atoms, 320 k-points, 2 steps) to 18 min (40 atoms, 80 k-points, 6 steps) on 16 vCPUs, summing to 35 min.", "r²SCAN+U single point with band energies, 2 runs (10 atoms, 320 k-points, spin-polarised): 10 s (bands at 43 k-points) and 15 s (bands at 62 k-points) on 16 vCPUs (Intel Xeon).", "r²SCAN+U single point with band energies, 2 runs (10 atoms, bands at 11 k-points, spin-polarised): 16 s (50 k-points) and 32 s (320 k-points) on 4 vCPUs (Intel Xeon).", "r²SCAN+U+SOC single point with band energies (10 atoms, 50 k-points, bands at 11 k-points): 2.4 min on 4 vCPUs (Intel Xeon).", "r²SCAN+U+SOC single point with band energies (10 atoms, 50 k-points, with a search for the band edges over many further k-points): 66 s on 16 vCPUs (AMD EPYC).", "Together these used 12 vCPU-hours."]}}